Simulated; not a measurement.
{"formula": "MgBeO2", "space_group": "Pna2_1", "property": "point defect", "of": {"defect": "Cl on O's site", "site": ["O", "4a", 0.1083, 0.1504, 0.4261]}, "method": {"name": "r²SCAN supercell at one k-point, searched from several starting structures in PBEsol, corrected for its size, and set against HSE06's band edges", "program": "VASP 6.6.1, with our DFT code for the band edges and the permittivity, and pydefect 0.10.1 for the correction"}, "notes": ["Charges from +1 to −1 were calculated, in a supercell of 128 atoms whose images lie 11.1 Å apart. There, at one mean-value k-point, away from Γ, VASP relaxed eleven defect structures with PBEsol, and then, with r²SCAN, the best at each charge that the defect held. A relaxation stops, often at its first step in the second functional, once it is predicted to gain under 4 meV more in the first or 8 meV in the second, and that gain is counted. One that runs out of steps may have up to 50 meV left. The size correction (after Kumagai and Oba) uses a static permittivity of 6.5 to 7.8 by axis. Of two sites it is on the one that is lowest at a charge of +1, by 0.57 eV in PBEsol. Its other charges were started only there, and on another site its levels may differ.", "The remaining notes are on the crystal's structure and ground state.", "The gap in r²SCAN is typically 20 to 30% too narrow, by our tests."], "caution": "Some of these results are doubtful; see the notes after them.", "structure": {"cell": {"a": 5.135, "b": 6.017, "c": 4.679}, "sites": [["Mg", "4a", 0.099, 0.1213, 0], ["Be", "4a", 0.0703, 0.6247, 0.0152], ["O", "4a", 0.0468, 0.5982, 0.3634], ["O", "4a", 0.1083, 0.1504, 0.4261]], "relaxed_in": "r²SCAN", "starting_structure": "a calculated one from the Alexandria database"}, "values": {"host_band_gap_eV": 6.55, "stable_charges": [1, 0], "transition_levels": [{"charges": "+1/0", "above_valence_band_eV": 6.43, "below_conduction_band_eV": 0.12, "kind": "shallow donor"}], "formation_energy_with_fermi_level_at_valence_band_top_eV": {"+1": -2.93, "0": 3.5}, "formation_energy_with_fermi_level_in_mid_gap_eV": 0.34, "growth_for_these_energies": {"favours_the_defect": "most", "chemical_potentials_from_elements_at_0_K_eV": {"Cl": -3.25, "O": -5.95}, "in_equilibrium_with": ["the phases into which the crystal would decompose, in its place", "elemental Mg", "solid MgO from the Materials Project", "solid MgCl₂ from the Materials Project"]}}, "ground_state": {"method": "r²SCAN", "program": "our DFT code", "energy_above_hull_meV_per_atom": 103, "magnetic_order": "none"}, "notes_on_the_results": {"notes": ["Aligned by the mean electrostatic potential, HSE06's valence-band top lies 0.84 eV below r²SCAN's, and its conduction-band bottom 0.15 eV above r²SCAN's, whose gap is 5.56 eV with the supercell's settings. Unless it is said below, a deep level stays put while those edges move, so its depth changes by that edge's shift.", "The level (+1/0) is shallow: no deeper state of its electron was found by a search that began in PBEsol, and a hydrogen-like model with a calculated band mass of 0.43 free-electron masses binds it by roughly 0.12 eV.", "At a charge of +1, it has 2 Be at 2.15 to 2.18 Å and 3 Mg at 2.30 to 2.88 Å, where O had 2 Be at 1.70 Å and 3 Mg at 1.98 to 2.69 Å.", "These energies put the crystal 103 meV per atom above its competing phases of other formulas, so it is taken as level with them, which narrows the chemical potentials' range or fixes them.", "At a charge of −1 the extra electrons spread widely from each of the search's usual starting structures that settled in PBEsol, whose conduction band lies too low. So four distorted starting structures were relaxed again at a k-point where that band lies 0.79 eV higher. None gave a settled structure with those electrons localised in the gap. A DX centre isn't ruled out.", "Cl₂ and O₂ are taken as no richer than at 1000 K and 1 bar, and all else is at 0 K. With the Fermi level less than 2.93 eV above the valence-band top its energy is below zero, so it would form until it had pushed the Fermi level back. No growth is in equilibrium with so unstable a crystal. Its own atoms' chemical potentials are on average 0.10 eV higher than those that are used, and one element's may be many times that, which would shift the formation energies, but not the levels.", "Only the nearest neighbours are listed, so longer bonds may be left out. HSE06 often makes so wide a gap too narrow, by a few tenths of an eV or, in the widest, by over 2 eV, so levels may lie further from one edge or both than is given, and one just inside the true gap may be missed. The edges' error also passes into the formation energies of charged states, and of those with a shallow or localised carrier."], "on_the_method": {"known_error": "Twenty donors' levels were 0.15 eV from measured ones on average, but the seven deeper than 0.1 eV were 0.4 off and the worst 1.4; formation energies were 0.5 eV off for Schottky and Frenkel pairs, nearly all in halides, and a like calculation of neutral oxygen vacancies was 0.8 eV off."}}, "run_times": {"this_property": ["Our DFT code, r²SCAN single point (16 atoms, 72 k-points): 13 s on 4 vCPUs (Intel Xeon).", "Our DFT code, HSE06 single point with band energies (16 atoms, 36 k-points, bands at 1 k-point): 20 s on 16 vCPUs (Intel Xeon).", "Our DFT code, r²SCAN single point with band energies (16 atoms, 180 k-points, bands at 4 k-points): 17 s on 4 vCPUs (Intel Xeon).", "Our DFT code, r²SCAN DFPT Γ-point phonons, permittivity and Born charges with their ground state (16 atoms, 72 k-points, further k-points of its own for the field's response): 23 s on 16 vCPUs (AMD EPYC).", "pydefect, finite-size charge corrections, 10 runs: 2 to 3 s each on 4 vCPUs (AMD EPYC), summing to 22 s.", "Its runs, timed or not, include those on the perfect crystal, and any on an element, but not those behind its hull of competing phases."]}}